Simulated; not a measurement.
{"formula": "FrVBr3", "space_group": "P6_3/mmc", "property": "magnetic ordering temperature, exchange couplings and magnons", "method": {"name": "r²SCAN+U+rVV10 (U = 1 eV on V) fit to collinear orders' energies, with a classical Monte Carlo", "program": "Our DFT code and UppASD 6.0.2", "known_error": "On oxides and fluorides with a U it was mostly too low, and came within a quarter of the measured ordering temperature for 7 of 9 in our first test but only 1 of 11 in a second, where it gave 0.1 to 2 times the measured one, and it was far too high for a ferromagnetic iodide."}, "notes": ["These values belong to the calculated collinear order, which may well not be the real one, and another order would have others.", "The couplings are from the energies of collinear orders, with the relaxed crystal held. 10 runs were made, in cells of up to 20 atoms. The k-meshes have 18 to 36 points.", "The Curie–Weiss temperature is much rougher than an ordering temperature, and can have the wrong sign where couplings compete.", "A coupling's neighbours are the number of such pairs that an atom of its first site has, on average.", "With the same couplings, quantum spins S would have mean-field and Curie–Weiss temperatures (S + 1)/S times as large as these classical ones.", "With a U the couplings and magnons may still be too strong. Classical spins order too low, which can hide that in the temperature.", "The values leave out spin–orbit coupling.", "The remaining notes are on the crystal's structure and ground state.", "Nearly all the compounds of Fr from which the hull is built are copies of like elements' compounds, so a missing competing phase is likelier than usual.", "In our tests on five chlorides and bromides, the gap in r²SCAN with a U was up to 1.5 eV too narrow.", "r²SCAN+U+rVV10 can choose the wrong magnetic order, or give one to a crystal that really has none."], "caution": "Some of these results are doubtful; see the notes after them.", "structure": {"cell": {"a": 7.62, "c": 6.328}, "sites": [["Fr", "2c", "1/3", "2/3", 0.25], ["V", "2a", 0, 0, 0], ["Br", "6h", 0.8392, 0.6784, 0.25]], "relaxed_in": "r²SCAN+U+rVV10 (U = 1 eV on V)", "starting_structure": "a guess, made by putting other elements into another crystal's structure, with its cell estimated from like compounds, by learned potentials and a fit to DFT's volumes"}, "values": {"neel_temperature_K": null, "mean_field_temperature_K": 363, "curie_weiss_temperature_K": -379, "model_keeps_the_order": null, "magnon_bandwidth_meV": null, "mean_spins_with_what_they_induce_μB": {"V": 3.0}, "chief_couplings": [{"pair": "V–V", "distance_Å": 3.16, "neighbours": 2, "spins": "opposed", "J_meV": -47.7}, {"pair": "V–V", "distance_Å": 6.33, "neighbours": 2, "spins": "parallel", "J_meV": -1.0}, {"pair": "V–V", "distance_Å": 7.62, "neighbours": 6, "spins": "67% opposed", "J_meV": -0.11}]}, "ground_state": {"method": "r²SCAN+U+rVV10", "program": "our DFT code", "energy_above_hull_meV_per_atom": 0, "magnetic_order": "antiferromagnetic"}, "repeats": [{"of": "a fit to the energies of spin orders", "report": ["Where the record gives no value, any figure that this repeat has for it isn't a value either.", "Exchange couplings from the energies of collinear orders, by VASP with r²SCAN+U+rVV10, with the relaxed crystal held. 10 runs were made, in cells of up to 20 atoms. The k-meshes have 8 to 27 points.", "They are fitted to E = −Σ J e·e over pairs of unit vectors, so a positive J favours parallel spins. There are 3 couplings, out to 7.6 Å, which take in those of longer bonds. The fit misses the energies by 0.04 meV per spin, over a range of 100. The spins are V 3.0 μB, by the orders' net moments.", "The chief couplings in meV, each with the first atom's number of such neighbours and how their spins lie: V–V −51.7 (2 at 3.16 Å, opposed), −1.3 (2 at 6.33 Å, parallel), −0.12 (6 at 7.62 Å, 67% opposed).", "All of one atom's couplings add up to: V +101 meV. In such a sum each counts as positive where it favours this order. In the model, parallel spins lie 104 meV per spin above this order, with the structure held. A ground state's lead needn't agree, since there parallel spins relax a structure of their own.", "Cooled in UppASD, the model ends in a spiral or canted state, 0.06 meV per spin below this order. That gain is 0.1% of the cooled state's energy. In that state the V–V pairs at 7.62 Å that are parallel in this order have a mean cosine of −0.50, and the V–V pairs at 7.62 Å that are opposed in this order have a mean cosine of −0.50. The gain is under twice what the fit misses its own energies by, so it doesn't show which state is really lower.", "In a classical Monte Carlo (UppASD) the cooled state orders at 24 K, against 392 K in mean field. Since that state isn't the ground state's order, only the mean-field figure, which is nearly the same for both, counts as a value. Its couplings of over a twentieth of the strongest join the spins only into chains. The Monte Carlo's figure then rests on what little holds the order together, and on the shape of the sample that was simulated, so it doesn't count as a value. The real temperature would also depend on the anisotropy, which is left out. The Curie–Weiss temperature is −413 K for these classical spins, and would be (S + 1)/S times that for quantum spins S with the same magnons."], "run_times": {"this_calculation": ["UppASD, classical Heisenberg Monte Carlo temperature scan with the model's ground state and spin waves (4 spins and 20 couplings per cell, supercells of some thousands of spins): 23 s on 16 vCPUs (AMD EPYC)."]}}], "notes_on_the_results": {"notes": ["They are fitted to E = −Σ J e·e over pairs of unit vectors, so a positive J favours parallel spins. There are 3 couplings, out to 7.6 Å, which take in those of longer bonds. The fit misses the energies by 0.03 meV per spin, where those energies span 96 meV per spin.", "All of one atom's couplings add up to: V +93.7 meV. In such a sum each counts as positive where it favours this order. In the model, parallel spins lie 96 meV per spin above this order, with the structure held.", "Cooled in UppASD, the model ends in a spiral or canted state, 0.05 meV per spin below this order. That gain is 0.1% of the cooled state's energy. In that state the V–V pairs at 7.62 Å that are parallel in this order have a mean cosine of −0.50, and the V–V pairs at 7.62 Å that are opposed in this order have a mean cosine of −0.50. The gain is under twice what the fit misses its own energies by, so it doesn't show which state is really lower.", "In a classical Monte Carlo (UppASD) the cooled state orders at 23 K, against 363 K in mean field. Since that state isn't the collinear order that was calculated, only the mean-field figure, which is nearly the same for both, is given as a value. Its couplings of over a twentieth of the strongest join the spins only into chains. The Monte Carlo's figure then rests on what little holds the order together, and on the shape of the sample that was simulated, so it isn't given as a value. Whether and where the real crystal orders would also depend on quantum fluctuations and on the anisotropy, which is left out."]}, "run_times": {"this_property": ["Our DFT code, r²SCAN+U+rVV10 single point, 8 runs (spin-polarised): from 40 s (10 atoms, 36 k-points) to 90 s (20 atoms, 18 k-points) on 4 vCPUs (Intel Xeon), summing to 9.6 min.", "Our DFT code, r²SCAN+U+rVV10 single point, 2 runs (20 atoms, 3×3×3 k-mesh, spin-polarised): 34 to 55 s each on 16 vCPUs (Intel Xeon).", "UppASD, classical Heisenberg Monte Carlo temperature scan with the model's ground state and spin waves (4 spins and 20 couplings per cell, supercells of some thousands of spins): 25 s on 16 vCPUs (Intel Xeon).", "Together these used 69 vCPU-minutes."]}}